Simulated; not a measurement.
{"formula": "CuPtGaO4", "space_group": "Imma", "property": "effective masses", "method": {"name": "r²SCAN without spin–orbit coupling or phonons, as the bare bands' conductivity masses, averaged over each edge's carriers at 300 K", "program": "The DFT code and BoltzTraP2 26.3.1"}, "notes": ["A carrier's mass is the harmonic mean over directions.", "The distance to the next band is the least at one k-point, among the states within 0.1 eV of the edge.", "Coordinates of k are in the reciprocal axes of the conventional cell.", "The remaining notes are on the crystal's structure and ground state.", "r²SCAN binds monovalent Cu in oxides too weakly against divalent Cu and the metal, by about 0.1 eV for each Cu atom in our test against measurement. So it makes Cu₂O unstable against CuO and Cu, though the real one is stable.", "r²SCAN puts Cu's and Ag's filled d levels too high, so such a compound's gap is typically 0.8 to 1.5 eV too narrow, and can close."], "caution": "Some of these results are doubtful; see the notes after them.", "values": {"electron_mass_mₑ": 0.66, "electron_masses_by_direction_mₑ": {"along a": 0.53, "along c": 0.62, "along b": 0.93}, "electron_density_of_states_mass_mₑ": 0.66, "effective_density_of_conduction_states_at_300_K_per_cm3": 1.4e+19, "conduction_bottom_at": "zone-boundary point k = (0, 0, 1)", "distance_to_the_next_conduction_band_eV": 0.73, "hole_mass_mₑ": 5.1, "hole_masses_by_direction_mₑ": {"along c": 3.9, "along a": 5.8, "along b": 6.4}, "hole_density_of_states_mass_mₑ": 10, "effective_density_of_valence_states_at_300_K_per_cm3": 8.5e+20, "valence_top_at": "Γ", "distance_to_the_next_valence_band_eV": 0.0}, "structure": {"cell": {"a": 5.892, "b": 6.158, "c": 8.517}, "sites": [["Cu", "4e", 0, 0.25, 0.6358], ["Pt", "4a", 0, 0, 0], ["Ga", "4c", 0.25, 0.25, 0.25], ["O", "8h", 0, 0.033, 0.239], ["O", "8i", 0.2281, 0.25, 0.0141]], "relaxed_in": "r²SCAN", "starting_structure": "a calculated one from the Alexandria database"}, "ground_state": {"method": "r²SCAN", "program": "dft", "energy_above_hull_meV_per_atom": 76, "magnetic_order": "none"}, "notes_on_the_results": {"notes": ["HSE06 puts the valence top near k = (0, 0.21, 0), so the holes' masses may differ from these.", "The gap of these bands, 0.49 eV, is well under HSE06's with spin–orbit coupling, 1.43, so their edges may be other states than the real ones, or have other shapes."], "on_the_method": {"known_error": "We have no test on bands as narrow as its holes', whose masses depend strongly on the functional, and whose real carriers often hop as small polarons."}}, "run_times": {"this_property": ["r²SCAN single point with band energies, 2 runs (14 atoms, 144 k-points): 13 s (bands at 64 k-points) and 13 s (bands at 24 k-points) on 4 vCPUs.", "r²SCAN single point with band energies, 4 runs (14 atoms, 144 k-points): from 13 s to 17 s (both of those: bands at 320 k-points) on 16 vCPUs (AMD EPYC), summing to 59 s.", "BoltzTraP2, band interpolation and Boltzmann transport (14 atoms, 8 bands, 586 irreducible k-points): 45 s on 4 vCPUs (AMD EPYC).", "Together these used 20 vCPU-minutes."]}}